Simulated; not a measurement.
{"property": "capture of carriers at a defect's level", "host": "Hf₀.₅Zr₀.₅O₂ in hafnia's polar orthorhombic form, with Hf and Zr in alternate (001) planes", "formula": "HfZrO4", "space_group": "Pc", "defect": "Y on a site of Zr next to Y on a site of Zr", "symbol": "Y_Zr–Y_Zr", "level": "(+1/0)", "series": ["Capture at the levels of Y_Zr–Y_Zr in Hf₀.₅Zr₀.₅O₂ in hafnia's polar orthorhombic form, with Hf and Zr in alternate (001) planes", "Capture at the (+1/0) level of Y_Zr in Hf₀.₅Zr₀.₅O₂ in hafnia's polar orthorhombic form, with Hf and Zr in alternate (001) planes, alone and with a neighbouring defect"], "method": "Every value is calculated by DFT, and not measured, in our plane-wave PAW DFT code. Each is under its method's name: the screened hybrid HSE06; DD-r²SCAN, which is r²SCAN with a share of 1/ε∞ = 0.205 of unscreened exact exchange; the middle-range hybrid HISS; or plain r²SCAN, whose gap is too narrow. The cell has 144 sites, on r²SCAN's lattice, with one mean-value k-point and smooth cutoffs centred on 510 eV (HSE06 and HISS) and 540 eV (DD-r²SCAN and r²SCAN). Each charge's start came from a search of many sites, shapes and spins in r²SCAN and HSE06, on an earlier build. HSE06 relaxed those starts. To find two states that a downhill path joins, one charge's structure is then given the other charge and relaxed. Each method relaxed both states at those spins, and followed each along the line through the minima, with closed shells kept unpolarised. Lower electronic states were searched for at both minima's structures, and not at the other points. The points take a looser SCF tolerance than the default, which moved a test's energy by under 0.2 meV. Where the carrier leaves its orbital on the defect, the difference of the two curves is extended as a straight line. Levels have Kumagai and Oba's correction (Phys. Rev. B 89, 195205), and count from that method's own band edges. The ions beyond the cell are added, as a second vibration that a point charge displaces, to the relaxation energies, Huang–Rhys factors, light, barriers and cross-sections. Cross-sections follow Alkauskas, Yan and Van de Walle (Phys. Rev. B 90, 075202), on each method's anharmonic curves. All take HSE06's electron–phonon coupling with the bands within 26 meV of the edge, uncorrected for the cell's charge, and a point charge's Sommerfeld factor at HSE06's harmonic mean mass. That analysis is by our own code. There is no spin–orbit coupling, dispersion term, vibrational entropy or narrowing of the gap by vibrations.", "lab_check": {"result": "This kind missed most of the marks that were set before it was compared with measurements. Only its levels passed. The figures are HSE06's, mostly for Si, Ge and GaN, and no gate oxide or silicon nitride was checked.", "levels": "Passed in HSE06 and DD-r²SCAN, and missed in the other two. 55 of 57 were found, and missed by 0.13 eV on average (10% of the gap), and by up to 0.67. DD-r²SCAN's missed by 0.13, HISS's by 0.18 and r²SCAN's by 0.28. Differences within a host missed by 0.14 eV, which is 90% of their mean size, though those over 0.2 eV had the right sign in 93% of pairs. The only three in oxides (Ga₂O₃ and ZnO) were all about 0.4 eV too shallow (34 to 71% of their depth). HSE06's gaps of GaN and AlN are 8% too narrow, and the other hybrids' 5 to 16% too wide. Oxides' gaps may be further off.", "relaxation_energies": "Missed. 20 were too large by 0.17 eV on average (53% of the measured mean), as an offset and not a factor, and the other hybrids' were larger still. In GaN about 0.07 eV of that comes from how the measured ones are defined. Changes within a host were good to 28%, and those over 0.1 eV had the right sign in 96% of pairs. Ten phonon energies were 37% too low, largely as they leave out the ions beyond the cell.", "light": "Missed. All 16 energies were too low, by 0.45 eV on average (17%; DD-r²SCAN's missed by 12% and HISS's by 11%) and by up to 1.3 in ZnO, though changes over 0.2 eV within a host all had the right sign. Ten widths in GaN were within 11% on average, but their order was unreliable.", "cross_sections": "Missed badly. 30 of 44 got a value. The 16 that release under three times their relaxation energy were off by a median factor of 10, and by up to 10⁵. The other 14 were off by a median factor of about 6,000, and by up to 10¹⁰ or more, nearly all too low, as were all 7 at attractive centres.", "barriers": "Missed. The cross-sections' own had a value for only 11, which missed by 0.02 eV on average, or as much as their size. Of the 16 classical barriers on the curves, 8 were under 0.1 eV, and the rest were 0.12 to 2.3 eV. So a high barrier or a small cross-section here doesn't show that the real capture is slow."}, "known_error": "A random sample, of 69 levels of 25 defects, was repeated in HSE06 in a cell about twice as large, at one k-point. In gaps over 2 eV the levels moved by 0.3% of the gap on average, the relaxation energies by 1.5% of their mean and the barriers by 5% of theirs. In narrower gaps those were 1.3%, 7% and 27%, the last mostly in a few cases. Cross-sections typically moved under twofold, but at worst by over 10⁵ (in Ge). By the later, fuller set of those repeats, about one in nine distances between the minima, and one in seven Huang–Rhys factors, moved by 10% or more. Searching 26 crossings in all coordinates changed their barriers by about 20% of their mean, and lowered 5 by over 0.1 eV. In a small cell, VASP's HSE06 repeated 172 sums of the two relaxation energies to 0.3% of their mean in the wider gaps, and to 0.5% in the narrower. In one more it ended in another electronic state, and was 55% higher. A barrier that rests on an extended curve is rough. Searching 61 defects again, with three times the random moves, found a lower state at 7 of their 183 stable charges (4%).", "definitions": "Q is the mass-weighted distance along the straight line from the higher charge's minimum (x = 0) to the lower's (x = 1). A charge's relaxation energy is its energy at the other's structure above its own minimum. Its phonon energy is from the cell's curvature along Q about that minimum, and its Huang–Rhys factor counts the phonons in its relaxation. A barrier on the curves is the least classical energy at which the two states meet, with the carrier at its band's edge. Tunnelling or a crossing off the line can make a real activation energy far lower, and a repulsive centre's field adds to it. Marcus's is (released − λ)²/4λ, for the mean relaxation energy λ, where the two are within twofold. A capture is inverted if it releases more than the final charge's relaxation energy. Light's energies are vertical ones, between the level and that band's edge. They're given where they lie in the gap and both charges keep the carrier on the defect, and don't show that it glows. A width is at half height, for a Gaussian. It takes one vibration along the line for all those in the cell, and so is narrower than they would give wherever soft and stiff ones both take part. A cross-section is for direct capture by many phonons alone, into one final structure, and is the coefficient over √(3kT/m), with the density-of-states mass. It leaves out capture through excited or hydrogen-like states, other vibrations, Auger capture and light, so a real one can be far larger. The carrier is taken to be in its band, though many oxides trap holes by themselves. A host's atom between the sites, with an empty site beside it, has sometimes just swung aside by about 1 Å, with its bonds whole. A small v is a vacancy.", "notes_with_values_in_HSE06_unless_they_name_another_method": ["In this host HSE06 traps a hole with no defect, about 0.35 eV from its band's edge. So a defect binds one only by as much as its level is deeper than that.", "Some of these results are doubtful; see the notes after them."], "band_gap_eV": {"HSE06": 5.62, "DD-r²SCAN": 6.33, "HISS": 6.49, "r²SCAN": 4.47}, "level_above_valence_band_eV": {"HSE06": 0.6, "DD-r²SCAN": 0.98, "HISS": 1.09, "r²SCAN": 0.02}, "distance_between_the_minima_u½Å": {"HSE06": 2.86, "DD-r²SCAN": 2.91, "HISS": 3.02, "r²SCAN": 2.36}, "longest_move_of_an_atom_Å": {"HSE06": 0.25, "DD-r²SCAN": 0.16, "HISS": 0.17, "r²SCAN": 0.17}, "part_of_each_relaxation_energy_from_ions_beyond_the_cell_eV": 0.29, "states": [{"charge": 1, "net_spin_μB": 1, "structure_in_HSE06": "One Y lies on a 7-fold site of Zr, with 7 O at 2.15 to 2.37 Å. One Y lies on a 7-fold site of Zr, with 8 O at 2.13 to 2.88 Å. Those two atoms are 3.76 Å apart. Of the host's other atoms, these have drawn together: O–O from 2.72 to 1.46 Å. Of the host's other atoms, these have drawn apart: O–Hf from 2.14 to 3.08 Å.", "relaxation_is_a_rough_one_from_an_extended_curve_in": "HSE06 and r²SCAN", "relaxation_energy_eV": {"HSE06": 1.0, "DD-r²SCAN": 1.06, "HISS": 1.25, "r²SCAN": 0.69}, "phonon_energy_meV": {"HSE06": 29, "DD-r²SCAN": 30, "HISS": 31, "r²SCAN": 26}, "Huang_Rhys_factor": {"HSE06": 28.0, "DD-r²SCAN": 29.0, "HISS": 35.0, "r²SCAN": 19.0}}, {"charge": 0, "net_spin_μB": 0, "structure_in_HSE06": "One Y lies on a 7-fold site of Zr, with 8 O at 2.16 to 3.05 Å. One Y lies on a 7-fold site of Zr, with 8 O at 2.11 to 2.92 Å. Those two atoms are 3.72 Å apart. Of the host's other atoms, these have drawn together: O–O from 2.72 to 1.46 Å. Of the host's other atoms, these have drawn apart: O–Hf from 2.14 to 3.04 Å.", "relaxation_energy_eV": {"HSE06": 1.39, "DD-r²SCAN": 1.34, "HISS": 1.45, "r²SCAN": 1.0}, "phonon_energy_meV": {"HSE06": 33, "DD-r²SCAN": 33, "HISS": 34, "r²SCAN": 33}, "Huang_Rhys_factor": {"HSE06": 37.0, "DD-r²SCAN": 35.0, "HISS": 38.0, "r²SCAN": 25.0}}], "electron_capture": {"reaction": "Y_Zr–Y_Zr(+1) + e⁻ → Y_Zr–Y_Zr(0)", "centre": "attractive", "energy_released_eV": {"HSE06": 5.02, "DD-r²SCAN": 5.35, "HISS": 5.41, "r²SCAN": 4.45}, "barrier_rests_on_an_extended_curve_in": "r²SCAN", "barrier_on_the_curves_eV": {"DD-r²SCAN": "over 2.5", "HISS": "over 2.5"}, "Marcus's_barrier_eV": {"HSE06": "over 2.5", "DD-r²SCAN": "over 2.5", "HISS": "over 2.5", "r²SCAN": "over 2.5"}, "emitted_light_eV": {"HSE06": 3.63, "DD-r²SCAN": 4.01, "HISS": 3.96, "r²SCAN": 3.44}, "its_width_at_0_K_eV": {"HSE06": 0.61, "DD-r²SCAN": 0.57, "HISS": 0.58, "r²SCAN": 0.55}, "doubts_on_the_cross_section": "In HSE06 the capture releases over three times its relaxation energy, where one vibration gives far too little, and other routes usually take over. The coupling along the line is very weak, as it is where symmetry forbids it, so other vibrations, or a band just past the edge, may carry the capture. An attractive centre often captures much faster through its hydrogen-like states.", "direct_multiphonon_cross_section_at_300_K_cm²": {"HSE06": "under 1e-24", "DD-r²SCAN": "under 1e-24", "HISS": "under 1e-24", "r²SCAN": "under 1e-24"}, "in_HSE06": {"coupling_eV_per_u½Å": 0.0024, "coupling_taken_at": "Y_Zr–Y_Zr(+1)", "Sommerfeld_factor_at_300_K": 9.2}}, "hole_capture": {"reaction": "Y_Zr–Y_Zr(0) + h⁺ → Y_Zr–Y_Zr(+1)", "centre": "neutral", "energy_released_eV": {"HSE06": 0.6, "DD-r²SCAN": 0.98, "HISS": 1.09, "r²SCAN": 0.02}, "barrier_rests_on_an_extended_curve_in": "HSE06, DD-r²SCAN, HISS and r²SCAN", "barrier_on_the_curves_eV": {"HSE06": 0.05, "DD-r²SCAN": 0.01, "HISS": 0.01}, "Marcus's_barrier_eV": {"HSE06": 0.08, "DD-r²SCAN": 0.01, "HISS": 0.01, "r²SCAN": 0.2}, "absorbed_light_that_frees_the_carrier_eV": {"HSE06": 1.99, "DD-r²SCAN": 2.32, "HISS": 2.53, "r²SCAN": 1.02}, "doubts_on_the_cross_section": "A value over 1.7e-14 cm² passes what s-wave scattering allows at 300 K, so it only shows that the capture is very fast.", "direct_multiphonon_cross_section_at_300_K_cm²": {"HSE06": 1.1e-14, "DD-r²SCAN": 5.2e-14, "HISS": 3.8e-14, "r²SCAN": 4.7e-17}, "its_range_among_the_hybrids_in_decades": 0.7, "in_HSE06": {"coupling_eV_per_u½Å": 0.048, "coupling_taken_at": "Y_Zr–Y_Zr(+1)", "Sommerfeld_factor_at_300_K": 1.0, "coefficient_at_300_K_cm³_per_s": 8e-08, "cross_section_cm²": {"150 K": 1.1e-14, "450 K": 1.1e-14}, "its_activation_energy_near_300_K_eV": 0.0}}, "agreement_between_methods": {"the_level_lies": {"in the gap's lower half": "HSE06, DD-r²SCAN, HISS and r²SCAN"}, "the_lower_barrier_on_the_curves_is": {"the hole's": "HSE06, DD-r²SCAN, HISS and r²SCAN"}, "the_electron's_capture_is": {"inverted": "HSE06, DD-r²SCAN, HISS and r²SCAN"}, "the_hole's_capture_is": {"not inverted": "HSE06, DD-r²SCAN, HISS and r²SCAN"}, "range_of_λ_among_the_hybrids_as_percent_of_its_mean": 12}, "atoms_in_HSE06": {"orbital_that_takes_the_carrier": "By Löwdin's projections at x = 0.5 and one k-point, which can make like atoms differ, it has 45% on O9 (mostly p), 28% on O1 (mostly p) and 7% on O13 (mostly p), and 3% on the half of the atoms that is furthest from the defect.", "bonds_and_near_distances_that_change_most_Å_from_+1_to_0": ["O1–O9 2.38 → 2.76", "O1–Y1 2.366 → 2.203", "Hf2–O9 2.178 → 2.061", "O9–Zr1 2.087 → 1.980", "O14–Hf1 2.211 → 2.304", "O15–Zr1 2.165 → 2.237", "O7–Y2 2.294 → 2.357"], "columns": "atom | place at x = 0, in Å from the defect's middle | move to x = 1, in Å | moments at x = 0 and 1, in μB | Bader charges likewise", "nearest_atoms": ["Y1 | 1.28 1.38 -0.01 | 0.03 -0.01 -0.01 | 0.01 0.00 | 2.28 2.28", "Y2 | -1.28 -1.38 0.01 | -0.03 0.09 -0.06 | 0.00 0.00 | 2.27 2.28", "O1 | -0.73 0.47 -0.89 | 0.24 -0.02 -0.04 | 0.34 0.00 | -1.18 -1.39", "O2 | 2.12 -0.44 -0.81 | 0.07 0.01 -0.03 | 0.01 0.00 | -1.39 -1.38", "O3 | 0.10 -2.42 1.32 | -0.02 0.03 -0.03 | 0.00 0.00 | -1.39 -1.40", "O4 | 2.71 2.44 1.30 | 0.02 0.01 0.01 | 0.01 0.00 | -1.39 -1.40", "O5 | -2.48 -2.72 -1.33 | 0.00 -0.02 0.01 | 0.00 0.00 | -1.40 -1.40", "O6 | 0.15 2.83 -1.37 | 0.01 0.05 0.01 | 0.01 0.00 | -1.40 -1.40", "O7 | -2.60 -2.71 1.33 | 0.00 0.01 -0.01 | 0.00 0.00 | -1.40 -1.40", "O8 | 0.28 -2.39 -1.35 | 0.00 0.00 -0.01 | 0.00 0.00 | -1.39 -1.39", "O9 | -3.01 -0.17 -0.90 | -0.14 -0.08 0.03 | 0.53 0.00 | -1.02 -1.35", "O10 | 0.04 2.82 1.30 | 0.01 0.01 0.00 | 0.00 0.00 | -1.39 -1.39", "O11 | 0.38 0.19 1.78 | 0.01 0.02 0.03 | 0.00 0.00 | -1.40 -1.40", "O12 | 2.91 2.43 -1.34 | 0.01 0.01 0.00 | 0.00 0.00 | -1.39 -1.39", "Hf1 | -1.04 1.44 -2.65 | 0.05 -0.04 0.06 | 0.00 0.00 | 2.78 2.77", "Hf2 | -3.65 -1.35 -2.62 | -0.01 0.04 0.06 | 0.01 0.00 | 2.78 2.78", "Zr1 | -3.92 1.55 -0.13 | 0.02 -0.11 -0.03 | 0.00 0.00 | 2.73 2.72", "O13 | -5.61 0.39 -0.70 | -0.11 0.02 -0.01 | 0.04 0.00 | -1.35 -1.37", "O14 | -2.61 2.42 -3.86 | -0.01 0.00 0.00 | 0.00 0.00 | -1.39 -1.39", "O15 | -5.23 2.56 1.26 | 0.00 -0.02 0.00 | 0.00 0.00 | -1.40 -1.40"]}, "curves_in_HSE06": {"columns": "x | Q in u½Å | the cell's energy in eV above its own minimum, of Y_Zr–Y_Zr(+1) | of Y_Zr–Y_Zr(0). Brackets mark a point that the curve leaves out, as one charge's electrons are changing their state there or before it, and a dash one that wasn't obtained.", "points": ["-1.56 | -4.46 | 2.638 | (7.895)", "-1.19 | -3.40 | 1.429 | 5.692", "-0.81 | -2.32 | 0.622 | 3.792", "-0.42 | -1.20 | 0.157 | 2.277", "0.00 | 0.00 | 0.000 | 1.108", "0.25 | 0.71 | 0.051 | 0.618", "0.50 | 1.43 | 0.193 | 0.273", "0.75 | 2.14 | 0.409 | 0.068", "1.00 | 2.86 | (0.646) | 0.000", "1.36 | 3.88 | (0.847) | 0.139", "1.75 | 4.99 | – | 0.600", "2.14 | 6.11 | – | 1.402", "2.55 | 7.28 | – | 2.603"]}, "host_crystal": {"primitive_cell_Å": ["0.0000 5.0511 0.0000", "-0.0077 0.0000 5.0781", "5.2654 0.0000 -0.0080"], "supercell_matrix": [[-2, 1, -1], [1, -2, -1], [-1, -2, 1]], "nearest_image_Å": 12.5, "means_over_directions_in_r²SCAN": {"optical_permittivity": 4.88, "static_permittivity": 23.6, "mean_longitudinal_optical_phonon_meV": 83}, "masses_of_one_band_and_valley_in_HSE06": {"electron": {"density_of_states": 1.8, "harmonic_mean": 1.8}, "hole": {"density_of_states": 2.5, "harmonic_mean": 1.7}}}, "notes_on_the_results": {"notes_with_values_in_HSE06_unless_they_name_another_method": ["In DD-r²SCAN and HISS the carrier changes its orbital on the defect between the minima. The curves keep to one orbital, so barriers beyond that change are less sure.", "With no defect, this host traps two holes in HSE06 as an O–O bond, and this level is little deeper than that, if at all. "]}, "run_times": ["HSE06 relaxation and search for lower electronic states in our DFT code, 3 runs (144 atoms): 29 to 39 s each on one H100.", "HSE06 in our DFT code: both charges' relaxations, the points of both curves, and the searches for lower electronic states (144 atoms): 266 s on one H100.", "HSE06 relaxation of the perfect supercell, and band edges in the primitive cell, in our DFT code (144 atoms): 24 s on one H200.", "HSE06 electron–phonon couplings with the band edges in our DFT code (144 atoms): 146 s on one H100.", "DD-r²SCAN in our DFT code: both charges' relaxations, the points of both curves, and the searches for lower electronic states (144 atoms): 259 s on one H100.", "DD-r²SCAN relaxation of the perfect supercell, and band edges in the primitive cell, in our DFT code (144 atoms): 24 s on one H200.", "HISS in our DFT code: both charges' relaxations, the points of both curves, and the searches for lower electronic states (144 atoms): 391 s on one H100.", "HISS relaxation of the perfect supercell, and band edges in the primitive cell, in our DFT code (144 atoms): 34 s on one H200.", "r²SCAN in our DFT code: both charges' relaxations, the points of both curves, and the searches for lower electronic states (144 atoms): 1,099 s on 32 vCPUs (AMD EPYC 9755).", "r²SCAN relaxation of the perfect supercell, and band edges in the primitive cell, in our DFT code (144 atoms): 17 s on 32 vCPUs (AMD EPYC)."]}